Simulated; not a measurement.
{"material": "A free film of non-polar orthorhombic (Pbcn) ZrO2 with (100) faces, 6 layers of cations thick, at its crystal's own lattice, with 1 × (O replaced by NH) on each face of the cell", "series": ["A free film of non-polar orthorhombic (Pbcn) ZrO2 with (100) faces, 6 layers of cations thick, at its crystal's own lattice, with both faces ended alike. What changes is the ending.", "A free film of ZrO2 with faces that come from the fluorite cube's {100}, 6 layers of cations thick, at its crystal's own lattice, with 1 × (O replaced by NH) on each face of the cell. What changes is the phase and its face.", "A free film of a compound in the phase non-polar orthorhombic (Pbcn) with (100) faces, 6 layers of cations thick, at its crystal's own lattice, with 1 × (O replaced by NH) on each face of the cell. What changes is the compound."], "method": "Plane-wave PAW DFT in VASP 6.6.1, with static nuclei and a 600 eV cutoff, on a neutral periodic film of Zr12O22N2H2 with 14 Å of vacuum and a dipole correction. It was cut from the crystal's r²SCAN+rVV10 structure (indexed on a cell of 5.029, 5.615 and 5.183 Å at 90.0°, 90.0° and 90.0°), with a face of 5.183 × 5.615 Å at 90.0°. Energies are on a 2×2 k-mesh that is shifted off Γ. Levels are on a 2×2 one with Γ, which can miss a band's edge, and so are HSE06's energies, as differences from r²SCAN+rVV10's. One-shot HSE06 is HSE06's energy and levels on r²SCAN+rVV10's orbitals, without self-consistency. There is no vibrational energy, substrate or electrode. The learned potential PET-MAD, with an electrostatic term of ours, relaxed 438 arrangements of a face on 1 cut of the crystal, with the inside held, and then 50 whole films. It also relaxed 9 starts made from the forms that like films take at another thickness or strain, in a smaller cell or in a like compound. This film comes from such a start. With steps from PET-MAD, r²SCAN+rVV10 relaxed 9 structures, and this is the lowest that keeps the phase. The others ended -0.10, -0.12, +0.21, +0.22, +0.75, +0.85, -1.39 and -1.54 eV from it. No larger cell was searched, and no other phase unless this film or a like one fell into it. Every atom was free, with no symmetry. The other functionals' values are single points on that structure and on its crystal's. By our own marks, a film keeps its phase if at most a twentieth of its middle layers' bonds break, as few are new, and as vectors they lie within 0.35 Å of the crystal's on average. A bond that moves by over 1.2 Å counts as broken.", "known_errors": ["We have no measured energy for this sort of ending.", "The crystals' ionisation energies in HSE06, one-shot or self-consistent, against 9 from photoemission on oxides and GaN: 7% off on average (our mark is 10%), and 3 are too large in size; the changes between them are 71% off (mark 50%), and 24 of 27 go the right way. This missed our marks.", "A search with twice the effort, from another seed, found a lower form, by over 0.02 J/m², in 3 of 34 films with an ending or moved ions that keep their phase. The largest gain was 0.09 J/m², or 8% of their mean surface energy.", "The records give the forms so found, but a film with no such start may have missed as much.", "With hydrogen on the faces, the levels depend on which of several nearly tied arrangements is lowest. In 33 of our first 94 watered films with several forms, those within 0.1 eV of each other differed by over 0.5 eV in the vacuum's step, and by up to 1.9 eV, or 30% of an ionisation energy.", "In PBEsol, Quantum ESPRESSO's energies for each area differ from VASP's by 1.1% on average, in 82 of our bare films.", "On average over the 319 of our bare ZrO2 films that had both, one-shot HSE06 differs from self-consistent HSE06 by 0.2% in the energy for each area, +0.05 eV (+0.6%) in the ionisation energy and +0.12 eV (+2.4%) in the gap."], "doubts": ["Some of these results are doubtful; see the notes after them."], "thickness_at_the_crystal's_density_nm": 1.51, "r²SCAN+rVV10_phase": "Of the 36 bonds that its middle has as cut, it has broken 0, and it has made 0 new. As vectors they lie 0.24 Å from the crystal's. The coordination there is 5.8. So it keeps its phase. It is only metastable, as another film that was found lies 1.54 eV a cell (128 meV per cation) lower in r²SCAN+rVV10, at the same lattice. Of the 36 bonds that that one's middle has as cut, it has broken 4, and it has made 8 new. As vectors they lie 0.73 Å from the crystal's. The coordination there is 6.4. So it has left its phase, as it was cut. Of the compound's crystals that we calculated, each turned and strained to fit, the nearest to its middle is monoclinic (P2₁/c), with the atoms a root-mean-square 0.13 Å off, and the next is non-polar orthorhombic (Pbcn), at 0.33 Å.", "energies": {"about": "The film's energy over that of its crystal and the gases, for the area of its two faces, so it's their mean. The cell takes up 2 NH3 and gives off 2 H2O, as free molecules at 0 K.", "surface_energy_J_per_m2": {"r²SCAN+rVV10": 2.745, "r²SCAN": 2.558, "PBEsol": 2.33, "LDA": 2.592, "one-shot HSE06": 2.426, "HSE06": 2.419, "spread_as_percent_of_the_main_value": 15}, "the_compound's_usual_phase": "monoclinic (P2₁/c)", "the_film's_energy_over_that_phase's_crystal_and_the_gases_meV_per_cation": {"r²SCAN+rVV10": 973.5, "r²SCAN": 900.3, "PBEsol": 865.0, "LDA": 983.0, "one-shot HSE06": 843.0, "HSE06": 844.4}, "its_own_crystal's_part_of_that_meV_per_cation": {"r²SCAN+rVV10": 142.5, "r²SCAN": 125.9, "PBEsol": 159.5, "LDA": 198.1, "one-shot HSE06": 108.6, "HSE06": 112.1}, "coverage": "3.44 × (O replaced by NH) per nm²", "energy_of_the_change_from_the_bare_film_eV": {"for": "each (O replaced by NH)", "r²SCAN+rVV10": 0.875, "r²SCAN": 0.922, "PBEsol": 0.801, "LDA": 0.832, "one-shot HSE06": 0.749, "HSE06": 0.758, "methods_agree_on_the_sign": "yes"}}, "r²SCAN+rVV10_stress": {"about": "The film's stress beyond its crystal's, as the mean of its two faces. It's positive where a face would shrink, and x is along the cell's first axis.", "surface_stress_N_per_m": {"xx": 1.23, "yy": 7.15, "xy": 0.98}}, "levels_eV": {"the_top's_vacuum_over_the_bottom's": {"r²SCAN+rVV10": 0.0, "r²SCAN": 0.0, "PBEsol": 0.0, "LDA": 0.0, "HSE06": 0.0}, "about_the_edges": "Against the vacuum beside each face. The film's own edges are its last filled and first empty levels, wherever in the film they lie. The crystal's edges are those of the bulk, placed by the mean potential at the middle layers' cations, so they leave out surface states and confinement.", "the_film's_own_edges": {"r²SCAN+rVV10": {"top": {"ionisation_energy": 5.94, "electron_affinity": 2.34}, "bottom": {"ionisation_energy": 5.93, "electron_affinity": 2.34}, "gap": 3.6}, "one-shot HSE06": {"top": {"ionisation_energy": 6.53, "electron_affinity": 1.92}, "bottom": {"ionisation_energy": 6.53, "electron_affinity": 1.92}, "gap": 4.61}, "HSE06": {"top": {"ionisation_energy": 6.55, "electron_affinity": 2.01}, "bottom": {"ionisation_energy": 6.55, "electron_affinity": 2.01}, "gap": 4.55}}, "the_crystal's_edges": {"r²SCAN+rVV10": {"top": {"ionisation_energy": 6.71, "electron_affinity": 1.63}, "bottom": {"ionisation_energy": 6.71, "electron_affinity": 1.63}, "gap": 5.08}, "one-shot HSE06": {"top": {"ionisation_energy": 7.47, "electron_affinity": 1.12}, "bottom": {"ionisation_energy": 7.47, "electron_affinity": 1.12}, "gap": 6.34}, "HSE06": {"top": {"ionisation_energy": 7.47, "electron_affinity": 1.22}, "bottom": {"ionisation_energy": 7.47, "electron_affinity": 1.22}, "gap": 6.25}}, "change_in_the_crystal's_ionisation_energy_from_the_bare_film_as_the_faces'_mean": {"r²SCAN+rVV10": -1.18, "one-shot HSE06": -1.18, "HSE06": -1.18, "methods_agree_on_the_sign": "yes"}}, "r²SCAN+rVV10_structure": {"about": "Coordinations are Hoppe's effective ones, with their weighted bond lengths. An anion's charge is Bader's, with its hydrogens'. A face's anions are those down to 1.2 Å under its outer layer of cations.", "space_group_within_0.05_A": "Pc", "its_cut_leaves_two_like_faces": true, "the_crystal": {"coordination": 5.7, "bond_A": 2.096, "bader_charge_e": 2.69, "anions": ["8 O on 3 cations at 2.11 Å, -1.34 e"]}, "layers_of_cations_from_the_top": {"coordination": [4.7, 6.2, 5.8, 5.8, 6.2, 4.7], "bond_A": [2.072, 2.151, 2.113, 2.113, 2.151, 2.072], "bader_charge_e": [2.55, 2.63, 2.68, 2.68, 2.63, 2.55]}, "spacings_between_them_A": [2.251, 2.593, 2.409, 2.593, 2.252], "their_changes_from_the_crystal's_percent": [-10.5, 3.1, -4.2, 3.1, -10.4], "each_face's_anions_and_any_foreign_ones_inside": {"top": ["1 N on 4 cations at 2.17 Å, -1.71 e", "1 O on 2 cations at 2.01 Å, -1.26 e", "2 O on 3 cations at 2.14 Å, -1.36 e", "1 OH on 1 cation at 2.00 Å, -0.68 e"], "bottom": ["1 N on 4 cations at 2.17 Å, -1.71 e", "1 O on 2 cations at 2.01 Å, -1.26 e", "2 O on 3 cations at 2.14 Å, -1.36 e", "1 OH on 1 cation at 2.00 Å, -0.68 e"]}, "cell_A": [[5.183, 0.0, 0.0], [0.0, 5.615, 0.0], [0.0, 0.0, 31.2]], "fractional_positions": {"H": "0.0764 0.1285 0.7759; 0.0758 0.6282 0.2241", "O": "0.0796 0.1016 0.7456; 0.4851 0.5097 0.7306; 0.9531 0.4373 0.6678; 0.9786 0.9304 0.6610; 0.4692 0.5210 0.6477; 0.0965 0.1211 0.5893; 0.5938 0.9002 0.5866; 0.0857 0.6053 0.5737; 0.6031 0.3814 0.5705; 0.9735 0.9409 0.5028; 0.4640 0.5726 0.5001; 0.4640 0.0725 0.4999; 0.9735 0.4409 0.4972; 0.6030 0.8814 0.4295; 0.0856 0.1053 0.4263; 0.5937 0.4002 0.4134; 0.0964 0.6212 0.4107; 0.4691 0.0211 0.3523; 0.9784 0.4302 0.3390; 0.9529 0.9372 0.3322; 0.4849 0.0097 0.2693; 0.0793 0.6014 0.2544", "Zr": "0.2636 0.2758 0.6985; 0.6893 0.7074 0.6892; 0.7468 0.2051 0.6239; 0.2510 0.8109 0.6195; 0.7561 0.7001 0.5386; 0.2562 0.2995 0.5386; 0.2562 0.7995 0.4614; 0.7561 0.2001 0.4614; 0.2510 0.3109 0.3805; 0.7467 0.7051 0.3760; 0.6891 0.2075 0.3108; 0.2635 0.7758 0.3014", "N": "0.4911 0.0201 0.6685; 0.4909 0.5202 0.3314"}}, "notes_on_the_results": {"doubts": ["ZrO2's free Pbcn crystal isn't quite a minimum in r²SCAN+rVV10. ", "Any faces with which it leaves its phase are passed over, so its faces needn't be those that it has at other thicknesses.", "The bare film that its change counts from is only metastable, 0.59 J/m² over one that has left the phase, in r²SCAN+rVV10.", "No barrier towards the lower film was calculated, so this one may only rest on a shoulder on the way there."]}, "run_times": ["a crystal's r²SCAN+rVV10 relaxation in VASP, with steps from PET-MAD, 10 runs (12 to 24 atoms): 274 to 1,537 s each on 16 vCPUs (AMD EPYC, Intel Xeon).", "a search of the faces with the learned potential PET-MAD, 5 runs (36 to 38 atoms): 157 to 370 s each on 16 vCPUs (AMD EPYC, Intel Xeon).", "a film's r²SCAN+rVV10 relaxation in VASP, with steps from PET-MAD, 19 runs (36 to 38 atoms): 567 to 2,331 s each on 16 vCPUs (AMD EPYC, Intel Xeon).", "relaxations with the learned potential PET-MAD, 7 runs (36 to 38 atoms): 32 to 82 s each on 8 vCPUs (AMD EPYC, Intel Xeon).", "a film's single points in VASP, in r²SCAN+rVV10, r²SCAN, PBEsol and the LDA, with Bader's charges by critic2, 2 runs (36 to 38 atoms): 607 to 793 s each on 16 vCPUs (AMD EPYC).", "a film's one-shot HSE06 single point in VASP, after one in r²SCAN+rVV10, 2 runs (36 to 38 atoms): 412 to 441 s each on 16 vCPUs (AMD EPYC, Intel Xeon).", "a film's HSE06 single point in VASP, after one in r²SCAN+rVV10, 2 runs (36 to 38 atoms): 1,801 to 2,726 s each on 32 vCPUs (AMD EPYC, Intel Xeon).", "a crystal's single points in VASP, in r²SCAN+rVV10, r²SCAN, PBEsol and the LDA, with Bader's charges by critic2 (12 atoms): 203 s on 8 vCPUs (AMD EPYC).", "a crystal's one-shot HSE06 single point in VASP, after one in r²SCAN+rVV10, 3 runs (12 atoms): 144 to 199 s each on 8 vCPUs (AMD EPYC).", "a crystal's HSE06 single point in VASP, after one in r²SCAN+rVV10 (12 atoms): 661 s on 16 vCPUs (AMD EPYC).", "a crystal's single points in VASP, in r²SCAN+rVV10, r²SCAN, PBEsol and the LDA, with Bader's charges by critic2, 2 runs (12 atoms): 179 to 256 s each on 16 vCPUs (AMD EPYC).", "a crystal's HSE06 single point in VASP, after one in r²SCAN+rVV10, 2 runs (12 atoms): 838 to 1,148 s each on 32 vCPUs (AMD EPYC).", "a crystal's r²SCAN+rVV10 relaxation in VASP, with steps from PET-MAD, 2 runs (12 atoms): 330 to 446 s each on 8 vCPUs (Intel Xeon).", "a molecule's r²SCAN+rVV10 relaxation in VASP, and its single points in the other functionals, 2 runs (3 to 4 atoms): 344 to 457 s each on 16 vCPUs (AMD EPYC, Intel Xeon)."]}